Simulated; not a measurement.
{"formula": "YIr3", "space_group": "R-3m", "property": "surface energy and work function", "of": {"face": "(0 0 0 1)", "termination": "half a plane of Ir, with Y at 0.72 Å beneath it as cut"}, "method": {"name": "r²SCAN on a slab", "program": "dft", "known_error": "In our r²SCAN tests, work functions were 0.2 eV too low on average and up to 0.7 (37 faces of 16 crystals), and five elements' mean surface energies within 21% of measurement; compounds' are untested."}, "notes": ["The surface stress is rough: in our test on one face of a metal, it went from 0.8 to 1.9 N/m with the mesh and the thickness.", "The cut leaves half of one plane on each side, and a face that ends in a whole plane can have very different values.", "The cut breaks 37.3 Y–Ir (3.13 to 3.32 Å), 12.4 Ir–Ir (2.69 Å) and 12.4 Y–Y (3.37 Å) bonds per nm², for the two new faces together.", "The slab is bare and stoichiometric. A learned potential (PET-OMat) chose its cut and starting positions, from which r²SCAN relaxed it, with its middle held. A reconstruction may have been missed, and no other thickness was tried.", "The values leave out spin–orbit coupling.", "The remaining notes are on the crystal's structure and ground state.", "A real form can lie above another if it is made at high pressure or temperature. DFT can also misrank two forms, as r²SCAN puts rutile above anatase, and hcp Co above bcc."], "caution": "The crystal's structure or ground state is in some doubt; see the notes after the results.", "values": {"surface_energy_J_per_m2": 2.18, "work_function_eV": 2.99, "tensile_surface_stress_averaged_over_directions_N_per_m": 3.0, "outer_atoms_move_out_from_slab_middle_A": {"Ir": -0.08}}, "structure": {"cell": {"a": 5.276, "c": 26.2}, "sites": [["Y", "3a", 0, 0, 0], ["Y", "6c", 0, 0, 0.1391], ["Ir", "3b", 0, 0, 0.5], ["Ir", "6c", 0, 0, 0.3325], ["Ir", "18h", 0.1658, 0.8342, 0.4151]], "relaxed_in": "r²SCAN", "starting_structure": "a calculated one from the Materials Project", "slab": {"atoms": 48, "thickness_A": 17.5, "surface_cell": {"a": 5.28, "b": 9.14, "gamma": 90.0}}}, "ground_state": {"method": "r²SCAN", "program": "dft", "energy_above_hull_meV_per_atom": 12, "magnetic_order": "none"}, "notes_on_the_results": {"notes": ["Another cut of this face gives 2.18 J/m², as the mean of its two sides.", "The remaining notes are on the crystal's structure and ground state.", "Another structure of this formula, one built by analogy with a form of YRh₃, in space group P6_3/mmc, lies 8 meV per atom below the crystal."]}, "run_times": {"this_property": ["The learned potential PET-OMat, first guess at the structure, which DFT may not use (12 atoms): 12 s on 4 vCPUs (Intel Xeon).", "The learned potential PET-OMat, screening and relaxations of candidate slabs, 3 runs (at most 112 atoms): from 71 s (1 face) to 7.9 min (13 faces) on 16 vCPUs, summing to 11 min.", "r²SCAN relaxation in a fixed cell (24 atoms, 49 k-points, cell with vacuum, 4 steps): 64 s on 4 vCPUs (Intel Xeon 6975P-C).", "r²SCAN relaxation in a fixed cell, 4 runs (cell with vacuum): from 54 s (48 atoms, 28 k-points, 6 steps) to 3.9 min (72 atoms, 21 k-points, 6 steps) on 16 vCPUs, summing to 6.7 min.", "r²SCAN single point, 7 runs: from 1.7 min (24 atoms, 121 k-points, cell with vacuum) to 9.1 min (24 atoms, 660 k-points) on 4 vCPUs, summing to 30 min.", "r²SCAN single point, 3 runs: from 64 s (12 atoms, 990 k-points) to 4.0 min (36 atoms, 66 k-points, cell with vacuum) on 16 vCPUs (Intel Xeon), summing to 8.5 min.", "Together these used 9.0 vCPU-hours.", "These runs were for 5 cuts of its faces together."]}}